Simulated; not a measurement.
{"formula": "BN", "space_group": "P6_3/mmc", "property": "point defect", "of": {"defect": "Al on B's site"}, "method": {"name": "DD-RSH-CAM supercell at one k-point, with the atoms relaxed from where r²SCAN+rVV10 left them after a search in PBEsol, and corrected for its size, with r²SCAN+rVV10's changes of energy in a larger supercell of 200 atoms", "program": "VASP 6.6.1, with our DFT code for the band gap and the permittivities, and pydefect 0.10.1 for the correction", "known_error": "This sort of defect wasn't checked systematically, but donors' levels deeper than 0.1 eV were 0.4 eV from measured ones on average, and anion vacancies' 0.2 eV; those tests had no larger supercell and no relaxation in the hybrid."}, "notes": ["Charges from +2 to −2 were calculated, in a supercell of 96 atoms whose images lie 9.9 Å apart. There, at one mean-value k-point, away from Γ, VASP relaxed twelve defect structures with PBEsol, and then, with r²SCAN+rVV10, the best at each charge that the defect held. A relaxation stops, often at its first step in the second functional, once it is predicted to gain under 4 meV more in the first or 8 meV in the second, and that gain is counted. One that runs out of steps may have up to 50 meV left. The size correction (after Kumagai and Oba) uses a static permittivity of 3.2 to 6.3 by axis.", "An electron that might trap itself beside it wasn't sought. This Al has its usual valence at a charge of 0, so at −2 the last electrons may be trapped on the host's atoms beside it. Only the nearest neighbours are listed, so longer bonds may be left out.", "The remaining notes are on the crystal's structure and ground state.", "The gap in r²SCAN+rVV10 is typically 20 to 30% too narrow, by our tests."], "caution": "Some of these results are doubtful; see the notes after them.", "values": {"host_band_gap_eV": 6.74, "stable_charges": [1, 0, -2], "further_charges_may_be_stable": true, "transition_levels": [{"charges": "+1/0", "above_valence_band_eV": 0.65, "below_conduction_band_eV": 6.09}, {"charges": "0/-2", "above_valence_band_eV": 5.86, "below_conduction_band_eV": 0.87}]}, "structure": {"cell": {"a": 2.501, "c": 6.526}, "sites": [["B", "2c", "1/3", "2/3", 0.25], ["N", "2d", "1/3", "2/3", 0.75]], "relaxed_in": "r²SCAN+rVV10", "starting_structure": "a measured one from the Crystallography Open Database"}, "ground_state": {"method": "r²SCAN+rVV10", "program": "our DFT code", "energy_above_hull_meV_per_atom": 0, "magnetic_order": "none"}, "notes_on_the_results": {"notes": ["VASP then relaxed the perfect cell and five of the defect's structures in DD-RSH-CAM, on the same lattice but without dispersion forces. The perfect cell's atoms hardly moved. The valence-band top is the perfect cell's highest level, moved by r²SCAN's step from its k-point to the true top, and the gap of 6.7 eV is DD-RSH-CAM's by our DFT code. DD-RSH-CAM's share of exact exchange falls from 100% at short range to 26% at long range, which is the inverse of the crystal's electronic permittivity, and is half way between at 0.3 Å.", "With r²SCAN+rVV10, VASP also relaxed the states that are stable or nearly so in a larger supercell, of 200 atoms whose images lie 12.5 Å apart, and corrected them likewise. That changed their energies by −0.07 eV at +1, +0.02 eV at 0, +0.02 eV at −1 and −0.09 eV at −2. Left free in that cell, the defect and its images dragged whole layers along, by 0.3 Å at a charge of −1 and 0.3 Å at a charge of −2, as one defect in a large crystal couldn't. So those changes are from a second relaxation, with the mean position of each layer's distant atoms held in its plane, which ended 0.06 and 0.12 eV higher. In a large crystal the layers' shear near the defect might regain part of that. In the first supercell the layers slid too, at a charge of −1 and −2, so the change there includes undoing that, and any structure that is described for such a charge has that slide. DD-RSH-CAM wasn't run in that cell, and its energies at those charges are given the same changes. A still larger cell might move a level by up to as much again, either way.", "As the Fermi level rises through the gap, the defect's charge goes from +1 to 0, then −2. (+1/0) lies 0.65 eV above the valence-band top and 6.09 eV below the conduction-band bottom. (0/−2) lies 5.86 eV above the valence-band top and 0.87 eV below the conduction-band bottom. It takes more than one electron at once, but there the charge −1 lies 0.05 eV higher, so near that a negative U isn't shown.", "Counting from the valence-band top, the study from r²SCAN+rVV10's energies, in HSE06's gap of 5.5 eV, has (+1/0) at 0.59 eV; (0/−1) at 5.05 eV; (−1/−2) at 5.06 eV. That puts (+1/0) 4.93 eV, (0/−1) 0.47 eV and (−1/−2) 0.46 eV below HSE06's conduction-band bottom. That study's energy at a charge of +1 isn't plain r²SCAN's, whose self-interaction tends to spread a carrier. The trapped hole's energy is taken from its orbital, as calculated in the same structure without that carrier.", "At a charge of 0, it has 4 N at 1.74 to 2.10 Å, where B had 3 N at 1.44 Å, and lies 0.9 Å off the site. At a charge of +1, with one unpaired electron and 60% of the atoms' spin on one N, it has 4 N at 1.75 to 2.00 Å, where B had 3 N at 1.44 Å, and lies 1.0 Å off the site. At a charge of −2, it has 3 N at 1.82 Å and 1 B at 2.14 Å, where B had 3 N at 1.44 Å, and lies 1.0 Å off the site.", "The defect's own relaxation in DD-RSH-CAM gained 0.25 eV at +1, 0.03 eV at 0, 0.05 eV at −1 and 0.06 eV at −2. With self-interaction taken out, the study in r²SCAN traps a hole 0.59 eV from the valence-band top, at a charge of +1. Methods can differ by half an eV or more on such a carrier, even on one structure.", "The following capture's numbers are only for information, and aren't settled, since one of its two states isn't counted as stable. At a charge of −2 the defect can capture a hole from the valence-band top, which frees 5.82 eV. The atoms then move, and give 1.12 eV to phonons, so the emission peaks at 4.70 eV. Of that relaxation, 0.13 eV is the correction for the cell's size, mostly for the ions' polarisation beyond it. The motion and its forces are only those within the cell. By the forces that set off that motion, the phonons' mean energy is 106 meV, and so the Huang–Rhys factor is 11. That makes the band 0.81 eV wide at half its height in the cold, and 0.83 eV at 300 K. The two states' parabolas cross 4.9 eV up, which is the classical barrier to capture without light. Any error in DD-RSH-CAM's gap passes into these energies. This capture is at the level (−1/−2), 5.82 eV above the valence-band top and 0.92 eV below the conduction-band bottom. That isn't among the levels above, since the state at a charge of −1 misses being stable by 0.05 eV where it comes nearest. In that state, with one unpaired electron and 52% of the atoms' spin on one B and one Al, it has 3 N at 1.77 Å, where B had 3 N at 1.44 Å, and lies 0.9 Å off the site.", "At a charge of −2 at least one starting structure didn't settle, or rearranged the whole cell, and is left out."]}, "run_times": {"this_property": ["Our DFT code, r²SCAN DFPT permittivity and Born charges with their ground state (4 atoms, 324 k-points, 324-point k-mesh for the density and further k-points of its own for the field's response): 16 s on 4 vCPUs (Intel Xeon).", "Our DFT code, RPA@r²SCAN dielectric matrix at one q-point with its ground state (4 atoms, 18 k-points, 317 empty bands, 150 eV screening cutoff): 2 s on 4 vCPUs (AMD EPYC).", "Our DFT code, DD-RSH-CAM single point (4 atoms, 192 k-points): 3 s on 16 vCPUs (AMD EPYC).", "Our DFT code, DD-RSH-CAM's screened stand-in single point with band energies (4 atoms, 192 k-points, bands at 6 k-points): 11 s on 16 vCPUs (AMD EPYC).", "Our DFT code, r²SCAN single point, 2 runs (4 atoms): 3 s (324 k-points) and 7 s (1,350 k-points) on 4 vCPUs.", "Our DFT code, r²SCAN single point with band energies, 4 runs (4 atoms): from 2 s (720 k-points, bands at 4 k-points) to 4 s (324 k-points, bands at 140 k-points) on 4 vCPUs, summing to 12 s.", "Our DFT code, HSE06 single point with band energies (4 atoms, 192 k-points, bands at 6 k-points): 12 s on 16 vCPUs (AMD EPYC).", "Our DFT code, r²SCAN DFPT Γ-point phonons, permittivity and Born charges with their ground state (4 atoms, 324 k-points, 324-point k-mesh for the density and further k-points of its own for the field's response): 8 s on 4 vCPUs (Intel Xeon 6975P-C).", "pydefect, finite-size charge corrections, 28 runs: 2 to 5 s each on 4 vCPUs, summing to 74 s.", "Its runs, timed or not, include those on the perfect crystal, and the semilocal search for the defect's structures."]}}